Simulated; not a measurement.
{"formula": "C9H12N4O", "space_group": "P2_1", "property": "band gap", "method": {"name": "HSE06, without phonons or spin–orbit coupling, but for the values that name the coupling", "program": "dft", "known_error": "In our tests on crystals of molecules or rare-gas atoms, HSE06's gap was 2 to 4.6 eV narrower than our G₀W₀'s and 3.8 narrower than one measured band gap, though 0.3 above one edge of absorption."}, "notes": ["HSE06's band edges were sought on its k-mesh, at points where the ground state's bands lie at or near their edges, and where its own levels pointed to a narrower gap. So a place that symmetry doesn't fix is usually taken from those bands, and is only rough.", "Coordinates of k are in the reciprocal axes of the conventional cell."], "structure": {"cell": {"a": 9.231, "b": 4.753, "c": 10.771, "beta": 105.42}, "sites": [["C", "2a", 0.005, 0, 0.3237], ["C", "2a", 0.1286, 0.8539, 0.7454], ["C", "2a", 0.1543, 0.9983, 0.1577], ["C", "2a", 0.2701, 0.3653, 0.0471], ["C", "2a", 0.2744, 0.2108, 0.158], ["C", "2a", 0.3755, 0.573, 0.0457], ["C", "2a", 0.3898, 0.2623, 0.2704], ["C", "2a", 0.4876, 0.627, 0.158], ["C", "2a", 0.4955, 0.473, 0.2688], ["H", "2a", 0.0596, 0.8186, 0.3763], ["H", "2a", 0.0942, 0.9441, 0.059], ["H", "2a", 0.1807, 0.3204, 0.961], ["H", "2a", 0.2125, 1.0164, 0.7561], ["H", "2a", 0.1983, 0.8034, 0.2075], ["H", "2a", 0.2166, 0.5956, 0.5386], ["H", "2a", 0.2946, 0.4055, 0.4526], ["H", "2a", 0.3451, 0.9337, 0.3807], ["H", "2a", 0.3699, 0.6949, 0.9596], ["H", "2a", 0.4169, 0.0147, 0.6435], ["H", "2a", 0.4315, 0.2931, 0.841], ["H", "2a", 0.5042, 0.1135, 0.4431], ["O", "2a", 0.2728, 0.5996, 0.4725], ["N", "2a", 0.0401, 0.835, 0.8233], ["N", "2a", 0.0444, 0.1059, 0.2223], ["N", "2a", 0.1056, 0.6524, 0.6529], ["N", "2a", 0.3968, 0.1236, 0.3858]], "relaxed_in": "r²SCAN+rVV10", "starting_structure": "a measured one from the Crystallography Open Database"}, "values": {"band_gap_eV": 4.53, "gap_type": "direct", "valence_top_at": "near k = (0.52, 0.47, −0.11)", "conduction_bottom_at": "near k = (0.52, 0.47, −0.11)", "least_direct_gap_eV": 4.53, "band_gap_with_spin_orbit_eV": 4.53}, "ground_state": {"method": "r²SCAN+rVV10", "program": "dft", "energy_above_hull_meV_per_atom": 177, "band_gap_eV": 3.72, "magnetic_order": "none"}, "notes_on_the_results": {"notes": ["The conduction bands are as low at a point near k = (0.54, 0.43, −0.28), to within 0.01 eV.", "Spin–orbit coupling doesn't change the gap in r²SCAN on this structure, and so is taken not to change HSE06's.", "The remaining notes are on the crystal's structure and ground state.", "Its volume ends 5% smaller than in the measured structure from which it began. The calculation leaves out thermal and zero-point expansion."]}, "run_times": {"this_property": ["HSE06 single point with band energies (52 atoms, 12 k-points, bands at 8 k-points): 25 s on 16 vCPUs (AMD EPYC).", "r²SCAN single point, 2 runs (52 atoms): 10 s (24 k-points) and 13 s (90 k-points) on 16 vCPUs.", "r²SCAN single point with band energies, 4 runs (52 atoms, 24 k-points): from 21 s (bands at 15 k-points) to 38 s (bands at 74 k-points) on 16 vCPUs (Intel Xeon), summing to 1.8 min.", "r²SCAN+SOC single point with band energies (52 atoms, 24 k-points, with a search for the band edges over many further k-points): 2.1 min on 16 vCPUs (Intel Xeon).", "Together these used 76 vCPU-minutes.", "Of these, the runs added for a study of the band edges with spin–orbit coupling (methods run: r²SCAN, r²SCAN+SOC) used 69 vCPU-minutes.", "A calculation may also rest on runs that weren't added for it."]}}